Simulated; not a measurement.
{"formula": "Pb2ZrTiO6", "space_group": "R3m", "property": "point defect", "of": {"defect": "Nb on Ti's site"}, "method": {"name": "r²SCAN supercell at one k-point, searched from several starting structures in PBEsol, relaxed in VASP, given its energies by single points in our DFT code, corrected for its size, and set against HSE06's band edges, with VASP's changes of energy in a larger supercell of 130 atoms", "program": "VASP 6.6.1 for the supercells' structures, with our DFT code for their energies, our DFT code for the band edges and the permittivity, and pydefect 0.10.1 for the correction", "known_error": "Twenty donors' levels were 0.15 eV from measured ones on average, but the seven deeper than 0.1 eV were 0.4 off and the worst 1.4; formation energies were 0.5 eV off for Schottky and Frenkel pairs, nearly all in halides, and a like calculation of neutral oxygen vacancies was 0.8 eV off; those tests had no larger supercell. All those tests but the oxygen vacancies' had VASP's energies for the supercells, and not our DFT code's. The cells weren't relaxed again in our DFT code, which would usually change the energies only slightly."}, "notes": ["Charges from +1 to −1 were calculated, in a supercell of 60 atoms whose images lie 10.0 Å apart. There, at one mean-value k-point, away from Γ, VASP relaxed ten defect structures with PBEsol, and then, with r²SCAN, the best at each charge that the defect held. A relaxation stops, often at its first step in the second functional, once it is predicted to gain under 4 meV more in the first or 8 meV in the second, and that gain is counted. One that runs out of steps may have up to 50 meV left. The size correction (after Kumagai and Oba) uses a static permittivity of 30 to 171 by axis.", "Where Nb has a partly filled d or f shell, its levels are less sure, since r²SCAN misplaces such a shell.", "Only the nearest neighbours are listed, so longer bonds may be left out. In such a compound of Pb and Ti, HSE06's gap may be too wide as well as too narrow, and the levels' depths err with it. The edges' error also passes into the formation energies of charged states, and of those with a shallow or localised carrier.", "The remaining notes are on the crystal's structure and ground state.", "In a wide-gap oxide of Ti, V, Nb, Ta, Mo or W, the gap in r²SCAN is typically 0 to 15% below the measured edge of absorption, by our tests."], "caution": "Some of these results are doubtful; see the notes after them.", "structure": {"cell": {"a": 5.735, "c": 14.245}, "sites": [["Pb", "3a", 0, 0, 0], ["Pb", "3a", 0, 0, 0.4975], ["Zr", "3a", 0, 0, 0.7296], ["Ti", "3a", 0, 0, 0.2297], ["O", "9b", 0.1667, 0.8333, 0.2936], ["O", "9b", 0.1768, 0.8232, 0.7987]], "relaxed_in": "r²SCAN", "starting_structure": "a calculated one from the Materials Project"}, "values": {"host_band_gap_eV": 3.88, "stable_charges": [1], "further_charges_may_be_stable": true, "transition_levels": [], "formation_energy_with_fermi_level_at_valence_band_top_eV": {"+1": -2.32}, "formation_energy_with_fermi_level_in_mid_gap_eV": -0.38, "growth_for_these_energies": {"favours_the_defect": "most", "chemical_potentials_from_elements_at_0_K_eV": {"Nb": -4.46, "Ti": -5.23}, "in_equilibrium_with": ["the phases into which the crystal would decompose, in its place", "elemental Pb", "solid PbO from the Materials Project", "solid ZrO₂ from the Materials Project", "solid Pb₁₄Nb₁₀O₃₉ from the Materials Project"]}}, "ground_state": {"method": "r²SCAN", "program": "our DFT code", "energy_above_hull_meV_per_atom": 31, "magnetic_order": "none"}, "notes_on_the_results": {"notes": ["Aligned by the mean electrostatic potential, HSE06's valence-band top lies 0.43 eV below r²SCAN's, and its conduction-band bottom 0.46 eV above r²SCAN's, whose gap is 2.99 eV with the supercell's settings. These values leave out spin–orbit coupling, which narrows the ground state's gap by 0.04 eV. Unless it is said below, a deep level stays put while those edges move, so its depth changes by that edge's shift.", "The formation energies and levels are from single points in our DFT code with r²SCAN, at the same k-point, on the structures that VASP relaxed: the perfect cell's and the defect's at a charge of +1, and also as the trapped electron distorts it. The elements' energies are our DFT code's too, as the chemical potentials are. The structures, the spins, the orbitals that decide which states count, the changes in the larger supercell and the relaxation that follows a capture are VASP's. So are r²SCAN's own gap and band edges above, and the energy by which the perfect crystal traps a carrier, which therefore compares only roughly with the energies here.", "With r²SCAN, VASP also relaxed the states that are stable or nearly so in a larger supercell, of 130 atoms whose images lie 12.8 Å apart, and corrected them likewise. That changed their energies by −0.02 eV at +1 and −0.07 eV at 0 with the electron trapped. The results include those changes, while the structures, the relaxation that follows a capture and any other state's energy are the first cell's. Counting from the valence-band top, the first cell alone gave (+1/0) at 3.49 eV. Not all of that is settled.", "It isn't known whether the defect can turn negative.", "At a charge of +1, it has 6 O at 1.94 to 2.07 Å, where Ti had 6 O at 1.89 to 2.09 Å. At a charge of 0 the defect has the localised electron. 83% of its orbital is on one Ti. The Ti's 6 bonds to O, of 1.90 to 2.08 Å, lengthen by between 0.01 and 0.13 Å.", "These energies put the crystal 31 meV per atom above its competing phases of other formulas, so it is taken as level with them, which narrows the chemical potentials' range or fixes them.", "The following capture's numbers are only for information, and aren't settled, since the energy of one of its two charges isn't. At a charge of 0 the defect can capture a hole from the valence-band top, which frees 3.45 eV. The atoms then move, by 2.8 amu^½ Å in mass-weighted distance, and give 0.72 eV to phonons, so the emission peaks at 2.73 eV. Of that relaxation, 0.26 eV is the correction for the cell's size, mostly for the ions' polarisation beyond it. The motion and its forces are only those within the cell. By the forces that set off that motion, the phonons' mean energy is 79 meV, and so the Huang–Rhys factor is 9.1. That makes the band 0.56 eV wide at half its height in the cold, and 0.59 eV at 300 K. The two states' parabolas cross 2.6 eV up, which is the classical barrier to capture without light. Any error in HSE06's gap passes into these energies.", "An electron traps itself beside it by 0.44 eV, and in the perfect crystal by 0.39 eV, both by VASP, so the defect hardly binds it, and the energy and levels at a charge of 0 aren't counted.", "These numbers aren't settled, and are only for information. With the Fermi level at the valence-band top, the formation energy came out at 1.12 eV at a charge of 0. A localised carrier's energy is from an orbital of the distorted cell without it, and moves with its band edge from r²SCAN to HSE06. Counted from the valence-band top, the runs put the level (+1/0) at 3.45 eV.", "O₂ is taken as no richer than at 1000 K and 1 bar, and all else is at 0 K. With the Fermi level less than 2.32 eV above the valence-band top its energy is below zero, so it would form until it had pushed the Fermi level back.", "The remaining notes are on the crystal's structure and ground state.", "Another structure of this formula, one from the Materials Project in space group P4mm, lies 10 meV per atom below the crystal."]}, "run_times": {"this_property": ["Our DFT code, r²SCAN single point, 4 runs: from 6 s (10 atoms, 4×4×4 k-mesh) to 45 s (60 atoms, 1 k-point, charged cell) on 4 vCPUs, summing to 99 s.", "Our DFT code, HSE06 single point with band energies (10 atoms, 50 k-points, bands at 3 k-points): 34 s on 16 vCPUs (AMD EPYC).", "Our DFT code, r²SCAN single point with band energies, 2 runs (10 atoms, 5×5×5 k-mesh): 7 s (bands at 4 k-points) and 36 s (bands at 16 k-points) on 4 vCPUs.", "Our DFT code, r²SCAN DFPT Γ-point phonons, permittivity and Born charges with their ground state (10 atoms, 4×4×4 k-mesh, 4×4×4 k-mesh for the density and further k-points of its own for the field's response): 17 s on 16 vCPUs (AMD EPYC).", "Our DFT code, r²SCAN DFPT Γ-point phonons with their ground state (10 atoms, 320 k-points): 36 s on 16 vCPUs (AMD EPYC).", "pydefect, finite-size charge corrections, 18 runs: 2 to 3 s each on 4 vCPUs, summing to 44 s.", "Its runs, timed or not, include those on the perfect crystal, and any on an element, but not those behind its hull of competing phases."]}}